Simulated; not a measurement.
{"property": "binding energies and charge levels of a defect pair", "host": "wurtzite GaN", "formula": "GaN", "space_group": "P6_3mc", "defect": "O on a site of N next to an interstitial N", "symbol": "O_N–N_i", "method": "The defects' values and the gaps are calculated by DFT, and not measured. The main ones are the hybrid HSE06's, with r²SCAN's beside them where those were obtained. The program is the DFT code, a plane-wave PAW code, at 420 eV, with one mean-value k-point in each supercell. In every functional the cell is held at r²SCAN's lattice, and the host's sites and the distances between them are r²SCAN's. At each charge r²SCAN relaxed many starts in the small cell (sites, bonds made or broken, spins and random moves), and the best of those in the main cell. HSE06 then relaxed the best few at the charges that might be stable, with further starts where a carrier might settle on one atom. Charged cells have Kumagai and Oba's correction (Phys. Rev. B 89, 195205), by our own code, with the static permittivity. Band edges are the perfect crystal's in the same functional, a hybrid's from a coarse mesh plus r²SCAN's change to a fine one, and they aren't shifted to the measured gap. As a check of the size, r²SCAN's lowest structures were relaxed again in the large cell. There is no spin–orbit coupling, dispersion term or vibrational energy. Each run's spin is collinear and fixed. Open shells with no net spin were tried only on dangling bonds in a covalent crystal, or where some moments had turned over by themselves. Holes on separate anions were mostly tried only with parallel spins, so their net spin is undecided.", "known_error": "Against 60 measured levels of pairs, most of them in Si and none a deep one in an oxide, this method's HSE06 missed by 0.09 eV on average and by at most 0.42, so close levels or spins may be in the wrong order, and 14 of the 60 came out metastable or at or beyond a band's edge. Against 18 measured binding energies HSE06 missed by 0.21 eV on average and by at most 0.74, nearly always binding too strongly. Other functionals' values weren't checked against measurements. Levels in wide-gap oxides and nitrides are probably less sure, since they move with the share of exact exchange. The large cell moved about 95% of r²SCAN's levels and bindings by 0.09 eV or less, though it tends to move a layered host's further. Searching 61 defects again, with three times the random moves, found a lower state in HSE06 for 5 of them, by 0.2 to 0.5 eV, and at 7 of 183 stable charges.", "definitions": "The two parts are nearest neighbours of their kinds of site, and an interstitial lies beside its partner or on an atom beside it. A binding energy is the separate parts' energy less the pair's, so it's positive where they attract. At a fixed charge the parts share it in the cheapest way that their counted states allow, which may leave a hole (h⁺) or an electron (e⁻) to the crystal. At a given Fermi level each has its own stable charge, and electrons come and go at that level. A neutral defect is the lowest of its neutral state and its charged ones with their carriers given to the crystal, at the band's edge or self-trapped. Each charge has the lowest sites, shape and spin that were found for it, so a level may join states on unlike sites. Levels are thermodynamic. Stable charges, structures and unlabelled values are HSE06's. A level at or just beyond an edge is of a localised state, and may lie inside the real gap, above all where HSE06's is too narrow. Another functional's values are for the same charges, from its own valence band, and may lie outside its own gap. They're left out where no such state was obtained in it, or its lowest isn't counted. A state isn't counted if a carrier has over 30% of its weight spread on the far half of the atoms, so shallow, hydrogen-like levels are missing, and such a donor or acceptor shows as charged across the gap. Nor is one in which the host breaks down at an extreme charge, by joining its anions with more holes than the parts bring or by further atoms leaving their sites, though most that have a milder charge's shape do count, as do most pairs with v_O at +2. Such states weren't searched in full. A state's energy is its cell's less the perfect cell's, with its electrons exchanged at the valence band's top and no reservoir for its atoms. Its nearest atoms are in Å from its middle. An atom's moment is the spin in its share of the cell, which can be a neighbour's dangling bond's. A small v is a vacancy.", "notes_with_values_in_HSE06_unless_they_name_another_method": ["Some of these results are doubtful; see the notes after them."], "band_gap_eV": {"HSE06": 3.2, "r2SCAN": 2.35}, "binding_energies": {"at_fixed_charge": [{"reaction": "O_N(+1) + N_i(0) → O_N–N_i(+1)", "binding_eV": {"HSE06": 0.19, "r2SCAN": 0.19, "r2SCAN_in_the_large_cell": 0.2}}, {"reaction": "O_N(+1) + N_i(-1) → O_N–N_i(0)", "binding_eV": {"HSE06": 1.39, "r2SCAN": 1.35, "r2SCAN_in_the_large_cell": 1.35}}, {"reaction": "O_N(+1) + N_i(-1) + 2 e⁻ → O_N–N_i(-2)", "binding_eV": {"HSE06": 2.16}}], "by_fermi_level_in_HSE06": [{"fermi_level": "the valence band's top", "reaction": "O_N(+1) + N_i(+3) + 3 e⁻ → O_N–N_i(+1)", "binding_eV": {"HSE06": -2.16}}, {"fermi_level": "mid-gap", "reaction": "O_N(+1) + N_i(+1) + 2 e⁻ → O_N–N_i(0)", "binding_eV": {"HSE06": 0.0}}, {"fermi_level": "the conduction band's bottom", "reaction": "O_N(+1) + N_i(-1) + 2 e⁻ → O_N–N_i(-2)", "binding_eV": {"HSE06": 2.16}}], "between_neutral_defects_in_HSE06": {"binding_eV": {"HSE06": 1.99}, "with_their_carriers_in_the_crystal": ["O_N(+1)"]}}, "stable_charges_in_HSE06": [1, 0, -2], "charge_transition_levels": [{"transition": "(+1/0)", "above_valence_band_eV": {"HSE06": 1.39, "r2SCAN": 0.89, "r2SCAN_in_the_large_cell": 0.9}, "below_conduction_band_in_HSE06_eV": 1.8}, {"transition": "(0/-2)", "above_valence_band_eV": {"HSE06": 2.81, "r2SCAN": 2.15, "r2SCAN_in_the_large_cell": 2.14}, "below_conduction_band_in_HSE06_eV": 0.38}], "levels_of_metastable_charges_between": [{"transition": "(-1/-2)", "above_valence_band_eV": {"HSE06": 2.05, "r2SCAN": 1.54}, "below_conduction_band_in_HSE06_eV": 1.15}], "parts_alone": {"O_N": {"stable_charges_in_HSE06": [1], "charge_transition_levels": []}, "N_i": {"stable_charges_in_HSE06": [3, 2, 1, 0, -1], "charge_transition_levels": [{"transition": "(+3/+2)", "above_valence_band_eV": {"HSE06": 0.02, "r2SCAN": -0.53, "r2SCAN_in_the_large_cell": -0.51}, "below_conduction_band_in_HSE06_eV": 3.18}, {"transition": "(+2/+1)", "above_valence_band_eV": {"HSE06": 0.33, "r2SCAN": -0.17, "r2SCAN_in_the_large_cell": -0.16}, "below_conduction_band_in_HSE06_eV": 2.86}, {"transition": "(+1/0)", "above_valence_band_eV": {"HSE06": 1.99, "r2SCAN": 1.48, "r2SCAN_in_the_large_cell": 1.48}, "below_conduction_band_in_HSE06_eV": 1.2}, {"transition": "(0/-1)", "above_valence_band_eV": {"HSE06": 2.6, "r2SCAN": 2.05, "r2SCAN_in_the_large_cell": 2.05}, "below_conduction_band_in_HSE06_eV": 0.6}]}}, "states": [{"method": "HSE06", "charge": 2, "stable_for_fermi_levels_eV": null, "net_spin_μB": 0, "structure": "One O lies 0.32 Å from a 4-fold site of N, with 4 Ga at 1.89 to 2.08 Å and 1 N at 2.43 Å. One N lies between the sites, with 2 N at 1.48 to 1.51 Å and 2 Ga at 1.88 to 2.26 Å. Those two atoms are 2.43 Å apart. Of the host's other atoms, these have drawn apart: Ga–N from 1.95 to 3.13 Å and Ga–N from 1.95 to 2.68 Å.", "energy_eV": {"HSE06": -563.499}, "of_which_Kumagai_Oba_correction_eV": 0.745}, {"method": "HSE06", "charge": 1, "stable_for_fermi_levels_eV": [0.0, 1.39], "net_spin_μB": 1, "structure": "One O lies 0.33 Å from a 4-fold site of N, with 4 Ga at 1.93 to 2.21 Å and 1 N at 2.42 Å. One N lies between the sites, with 1 N at 1.35 Å and 2 Ga at 1.82 to 2.13 Å. Those two atoms are 2.42 Å apart. Of the host's other atoms, these have drawn apart: N–Ga from 1.95 to 2.82 Å. Its largest moments, in μB, are 0.61 on N and 0.24 on N.", "energy_eV": {"HSE06": -564.141}, "of_which_Kumagai_Oba_correction_eV": 0.212, "nearest_atoms": ["O -0.71 0.41 0.89", "N 0.71 -0.41 -0.89", "N 1.51 -0.87 -1.88", "Ga -0.85 0.49 -1.12", "Ga -2.19 -0.68 1.47", "Ga -0.50 2.24 1.47", "Ga 1.18 -0.68 1.17", "Ga 1.23 -2.72 -1.17", "Ga 2.97 0.29 -1.17"], "next_state_found": {"method": "HSE06", "higher_by_eV": {"HSE06": 0.24}, "net_spin_μB": 1, "structure": "One O lies 0.74 Å from a 4-fold site of N, with 1 N at 1.33 Å and 2 Ga at 1.95 Å. Of the host's other atoms, these have drawn apart: Ga–N from 1.95 to 2.72 Å and Ga–N from 1.95 to 2.70 Å. Its largest moments, in μB, are 0.72 on N and 0.15 on O."}}, {"method": "HSE06", "charge": 0, "stable_for_fermi_levels_eV": [1.39, 2.81], "net_spin_μB": 0, "structure": "One O lies 0.94 Å from a 4-fold site of N, with 1 N at 1.43 Å and 2 Ga at 1.81 to 1.95 Å. Of the host's other atoms, these have drawn apart: Ga–N from 1.95 to 2.93 Å.", "energy_eV": {"HSE06": -562.749}, "of_which_Kumagai_Oba_correction_eV": 0, "nearest_atoms": ["O 0.00 0.00 0.00", "N -0.67 0.37 1.21", "Ga -0.52 0.28 -1.71", "Ga 1.15 -0.69 1.42", "N 1.13 -0.67 -2.07"], "next_state_found": {"method": "HSE06", "higher_by_eV": {"HSE06": 0.07}, "net_spin_μB": 0, "structure": "One O lies 0.99 Å from a 4-fold site of N, with 1 N at 1.44 Å and 2 Ga at 1.80 to 2.14 Å. Of the host's other atoms, these have drawn apart: Ga–N from 1.95 to 2.95 Å."}}, {"method": "HSE06", "charge": -1, "stable_for_fermi_levels_eV": null, "net_spin_μB": 1, "structure": "One O lies between the sites, with 3 Ga at 1.80 to 2.11 Å and 1 N at 2.10 Å. Of the host's other atoms, these have drawn together: Ga–N from 3.23 to 2.26 Å. Of the host's other atoms, these have drawn apart: Ga–N from 1.95 to 3.14 Å. Its largest moments, in μB, are 0.60 on N and 0.27 on O.", "energy_eV": {"HSE06": -559.167}, "of_which_Kumagai_Oba_correction_eV": 0.115}, {"method": "HSE06", "charge": -2, "stable_for_fermi_levels_eV": [2.81, 3.2], "net_spin_μB": 0, "structure": "One O lies between the sites, with 3 Ga at 1.88 Å and 3 N at 2.36 to 2.37 Å.", "energy_eV": {"HSE06": -557.121}, "of_which_Kumagai_Oba_correction_eV": 0.569, "nearest_atoms": ["O 0.00 0.00 0.00", "Ga 0.00 -1.72 -0.76", "Ga -1.49 0.86 -0.76", "Ga 1.50 0.86 -0.75", "N -1.73 0.99 1.27", "N 0.00 -2.00 1.27", "N 1.73 0.99 1.27", "Ga 0.00 1.77 1.74", "N 0.00 1.96 -1.55", "Ga -1.55 -0.90 1.75", "N 1.70 -0.99 -1.54", "N -1.70 -0.99 -1.55", "Ga 1.55 -0.90 1.75"], "next_state_found": {"method": "HSE06", "higher_by_eV": {"HSE06": 0.52}, "net_spin_μB": 0, "structure": "One O lies between the sites, with 5 Ga at 1.80 to 2.34 Å. Of the host's other atoms, these have drawn together: Ga–N from 3.23 to 2.15 Å. Of the host's other atoms, these have drawn apart: Ga–N from 1.95 to 3.05 Å."}}], "search": {"charges_tried": [-4, -3, -2, -1, 0, 1, 2], "r2SCAN_relaxations_in_the_small_cell": 431, "r2SCAN_relaxations_in_the_main_cell": 44, "HSE06_relaxations": 24}, "host_crystal": {"lattice": "relaxed in r²SCAN", "primitive_cell_Å": ["3.1830 0.0000 0.0000", "-1.5915 2.7566 0.0000", "0.0000 0.0000 5.1833"], "atoms_Å": ["Ga 0.0000 1.8377 0.0001", "Ga 1.5915 0.9189 2.5917", "N 0.0000 1.8377 1.9530", "N 1.5915 0.9189 4.5447"], "static_permittivity_in_r2SCAN_xx_yy_zz": [9.6, 9.6, 10.6], "supercells": {"small": {"atoms": 72, "nearest_image_Å": 9.9}, "main": {"atoms": 156, "nearest_image_Å": 12.6, "matrix": [[3, -1, 1], [-2, -3, 2], [1, -2, -2]], "k_point": [0.23, 0.27, 0.25]}, "large": {"atoms": 312, "nearest_image_Å": 16.4}}}, "notes_on_the_results": {"notes_with_values_in_HSE06_unless_they_name_another_method": ["O_N–N_i(+1) has more of the host's atoms off their sites than at 0, so its further carriers may be held by the rearranged host as much as by the defect.", "O_N–N_i(-2) is simply an interstitial O, since the N has taken the site back, so its binding is the gain from that exchange."]}, "run_times": ["search of many r²SCAN relaxations, four at a time, in the small cell, 12 runs (72 to 73 atoms): 689 to 1,670 s each on 16 vCPUs (AMD EPYC).", "r²SCAN relaxation, in the main cell, 45 runs: 49 to 421 s each on 8 vCPUs (AMD EPYC).", "HSE06 band edges, in the primitive cell (4 atoms): 11 s on 32 vCPUs (AMD EPYC).", "r²SCAN band edges, in the primitive cell, 2 runs (4 atoms): 6 to 9 s each on 32 vCPUs (AMD EPYC).", "HSE06 relaxation, in the main cell, 25 runs: 6 to 23 s each on one H100.", "r²SCAN relaxation, in the large cell: 58 s on 32 vCPUs (AMD EPYC).", "r²SCAN relaxation, in the large cell, 3 runs: 6 to 9 s each on one H100."]}